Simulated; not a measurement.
{"formula": "SbH", "space_group": "C2/m", "property": "electric field gradients and quadrupole couplings", "method": {"name": "r²SCAN+rVV10", "program": "dft", "known_error": "In our tests on 74 crystals, 83 quadrupole couplings of various elements lay typically 10% from the measured ones, and within 25% four times in five, though small ones can be far off."}, "notes": ["The gradients are for atoms at rest. Vzz is the tensor's principal value of largest size. A coupling is the size of eQVzz/h, for the isotope's tabulated quadrupole moment Q (Stone, IAEA, INDC(NDS)-0833, 2021).", "Spin–orbit coupling is left out, which can move the gradients at and beside Sb. In our tests it moved some heavy elements' by next to nothing, and Bi's in Bi₂Se₃ by over half.", "Our tests had no ²H.", "The remaining notes are on the crystal's structure and ground state.", "The gap in r²SCAN+rVV10 is typically 20 to 30% too narrow, by our tests.", "With spin–orbit coupling a gap in r²SCAN+rVV10 is usually too narrow, so it needn't be nearer the real one than the gap without."], "values": {"sites": {"Sb": {"Vzz_1e21_V_per_m2": -13.7, "asymmetry": 0.02, "Vzz_axis": "at 55° to its shortest bond (to Sb)", "isotope": "121Sb", "quadrupole_coupling_size_MHz": 180, "highest_NQR_line_MHz": 53.9}, "H": {"Vzz_1e21_V_per_m2": 3.22, "asymmetry": 0.0, "isotope": "2H", "quadrupole_coupling_size_MHz": 0.222, "highest_NQR_line_MHz": 0.167}}}, "structure": {"cell": {"a": 7.058, "b": 4.076, "c": 7.769, "beta": 106.09}, "sites": [["Sb", "4i", 0.1999, 0, 0.1085], ["H", "4i", 0.0359, 0, 0.4726]], "relaxed_in": "r²SCAN+rVV10", "starting_structure": "a calculated one from the Alexandria database"}, "ground_state": {"method": "r²SCAN+rVV10", "program": "dft", "energy_above_hull_meV_per_atom": 72, "magnetic_order": "none"}, "notes_on_the_results": {"notes": ["By Löwdin's projections, Sb's p orbital along the axis of Vzz holds 1.18 electrons, and the two across it 0.98 each on average. These counts move charge from anions to cations, so they compare only between sites with like neighbours, and to about 0.03 electron. In our tests such counts followed large changes of a gradient, but not always those of about 10%."]}, "run_times": {"this_property": ["r²SCAN+rVV10 single point with electric field gradients (4 atoms, 405 k-points): 8 s on 4 vCPUs (Intel Xeon).", "r²SCAN+rVV10 single point (4 atoms, 405 k-points): 16 s on 4 vCPUs (Intel Xeon).", "Together these used 96 vCPU-seconds."]}}